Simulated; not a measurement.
{"formula": "Ca3Au4Ga4", "space_group": "Immm", "property": "orbital make-up of the electronic states", "method": {"name": "r²SCAN, with Löwdin's projections of the states", "program": "our DFT code", "known_error": "In our tests on 61 crystals, our DFT code and VASP agreed within 0.05 eV on a centre and 1 point on a share nine times in ten, but another choice of orbitals often changes a share by 10 to 60% of itself, and typically moves a centre by 0.1 eV, or by 0.3 for an early metal's d and 0.7 for a metal's p."}, "notes": ["Our DFT code projects the states on free atoms' orbitals, made orthogonal by Löwdin's method, and our own script averages over energy, so counts and shares are approximate.", "A shell's centre is the mean energy of the middle 80% of its filled states, over all its element's atoms, and its marks are the means around their 10% and 90% points. Its count includes its share of the bonds, so a formally empty shell has one too.", "Energies are from the Fermi level, and states are counted down to −12 eV, or −17 for Ga 4s and Ga 4p. A shell may have gaps between its marks, so its centre is a mean and needn't be a level. Weight in a distant band can pull a mark far out, and the centre too.", "Densities of states are of both spins, and are converged to about 5%, except beside narrow peaks and in dips. Those at the Fermi level are averaged over about 0.1 eV, so beside a steep edge they take in its tail.", "The rest of the states lies in shells that aren't named, such as most elements' outer s, or in no orbital, as between the atoms. Most metals' empty p shells aren't projected on, so their neighbours' counts and shares take in part of that weight.", "The empty d shell of Ca is projected on for the shares, and not for the counts.", "The d shell of Ca is wide enough to take in part of the neighbours' states, so its weight at the Fermi level can be too high.", "These states are calculated without spin–orbit coupling, which would split Au 5d."], "structure": {"cell": {"a": 4.332, "b": 7.16, "c": 14.622}, "sites": [["Ca", "2a", 0, 0, 0], ["Ca", "4j", 0.5, 0, 0.3719], ["Au", "4h", 0, 0.2006, 0.5], ["Au", "4i", 0, 0, 0.2153], ["Ga", "8l", 0, 0.3053, 0.3293]], "relaxed_in": "r²SCAN", "starting_structure": "a calculated one from the Alexandria database"}, "values": {"filled_shells": {"Au 5d": {"electrons_per_atom": 9.6, "centre_eV": -5.21, "lower_mark_eV": -6.1, "upper_mark_eV": -4.1}, "Ga 4s": {"electrons_per_atom": 1.4, "centre_eV": -6.39, "lower_mark_eV": -9.3, "upper_mark_eV": -1.6}, "Ga 4p": {"electrons_per_atom": 2.6, "centre_eV": -3.18, "lower_mark_eV": -7.1, "upper_mark_eV": -0.5}}, "states_at_the_fermi_level_per_eV_per_atom": 0.37, "mean_states_per_eV_per_atom_in_ranges_from_the_fermi_level": {"−1.5 to 0 eV": 0.36, "−0.3 to 0 eV": 0.34, "0 to 0.3 eV": 0.44, "0 to 1.5 eV": 0.4}, "shares_at_the_fermi_level_percent": {"Ga 4p": 37, "Ca 3d": 26, "Ga 4s": 7, "Au 5d": 6, "the rest": 24}, "states_at_the_fermi_level_per_eV_per_atom_of_its_element": {"Ca 3d": 0.35, "Au 5d": 0.064, "Ga 4s": 0.067, "Ga 4p": 0.37}}, "ground_state": {"method": "r²SCAN", "program": "our DFT code", "energy_above_hull_meV_per_atom": 1, "magnetic_order": "none"}, "notes_on_the_results": {"notes": ["Within 1.5 eV of the Fermi level the density of states, per eV and atom and averaged over about 0.1 eV, is highest (0.48) at +0.70 eV. Within 1.5 eV of the Fermi level it is lowest (0.25) at the upper end of that range."]}, "run_times": {"this_property": ["Our DFT code, r²SCAN single point with density of states, 2 runs (11 atoms, 9×9×9 k-mesh, 16×16×16 k-mesh for the density of states): 71 s to 1.7 min each on 16 vCPUs (Intel Xeon).", "Of these, the runs added for the analysis of the shells (methods run: r²SCAN) used 19 vCPU-minutes.", "Of these, the runs added for the analysis of the Fermi level (methods run: r²SCAN) used 27 vCPU-minutes.", "A calculation may also rest on runs that weren't added for it."]}}